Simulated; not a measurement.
{"formula": "SrCaVF6", "space_group": "P-31c", "property": "Bader charges", "method": {"name": "r²SCAN+U (U = 1 eV on V), with Bader's analysis of the density", "program": "our DFT code", "known_error": "In our tests on over 100 crystals, our DFT code's and VASP's mean charges of an element differed by 0.01 e in the median, and by about 0.3 e at most, in perchlorates, where our DFT code's match a calculation with all the electrons."}, "notes": ["A Bader charge is not an oxidation state: in a salt it's usually smaller, and in an alloy it also counts how the atoms share the space.", "Our own script averages the atoms' charges, and gives any maximum of the density on a bond between two like atoms of a non-metal or metalloid to those atoms.", "The remaining notes are on the crystal's structure and ground state.", "In our tests on five chlorides and bromides, the gap in r²SCAN with a U was up to 1.5 eV too narrow. We have tested no fluoride, whose gap may be several eV too narrow.", "r²SCAN+U can choose the wrong magnetic order, or give one to a crystal that really has none."], "caution": "The crystal's structure or ground state is in some doubt; see the notes after the results.", "structure": {"cell": {"a": 5.668, "c": 10.229}, "sites": [["Sr", "2b", 0, 0, 0], ["Ca", "2c", "1/3", "2/3", 0.25], ["V", "2d", "2/3", "1/3", 0.25], ["F", "12i", 0.0212, 0.3603, 0.6385]], "relaxed_in": "r²SCAN+U (U = 1 eV on V)", "starting_structure": "a calculated one from the Alexandria database"}, "values": {"mean_charges_e": {"Sr": 1.75, "Ca": 1.67, "V": 1.61, "F": -0.84}, "mean_basin_volumes_Å3": {"Sr": 17.8, "Ca": 11.7, "V": 10.5, "F": 16.9}}, "ground_state": {"method": "r²SCAN+U", "program": "our DFT code", "energy_above_hull_meV_per_atom": 74, "magnetic_order": "ferromagnetic", "kind_of_order_is_decided_in_this_method": false}, "notes_on_the_results": {"notes": ["The remaining notes are on the crystal's structure and ground state.", "The magnetic order is undecided, since the lowest states are too close to rank with confidence.", "The gap depends on the order: in r²SCAN+U and on the same k-points, another state, with opposed spins and no net moment, has a gap that is 0.11 eV wider."]}, "run_times": {"this_property": ["Our DFT code, r²SCAN+U single point with Bader charges (18 atoms, 196 k-points, spin-polarised): 26 s on 16 vCPUs (AMD EPYC)."]}}